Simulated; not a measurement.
{"formula": "LaZnZr2N4", "space_group": "Cmcm", "property": "optical response and colour of a metal", "method": {"name": "r²SCAN", "program": "dft", "known_error": "In our tests on 21 metals, its reflectance near 633 nm missed the measured one by 4 percentage points in the median, but by 19 to 28 in copper, TiN and AuAl₂, and in an earlier test by 38 in VN."}, "notes": ["The spectrum is that of independent particles, without local fields or spin–orbit coupling. The free electrons' damping isn't calculated, but taken as 0.1 eV. The transitions between bands are smeared by 0.1 eV, and their lifetimes, which would smooth peaks and dips, are left out.", "A reflectance is a flat surface's at normal incidence, and the colour is that of its mirror reflection in daylight. They and ε are means over polarisations. The film is free-standing and has that mean ε, and the sunlight is AM1.5G. The sphere is far smaller than the wavelength, and a value for a range is a mean over photon energy. The dip is the lowest clear local minimum from 390 to 750 nm, and its place is only rough.", "r²SCAN misplaces the f levels of La, so the transitions from or to them are unreliable.", "The lowest plasmon is taken as the first energy at which ε₁ rises through zero with an ε₂ under 2, or under 5 if that zero is sharp. The strongest peak of energy loss can lie far higher."], "values": {"unscreened_plasma_energy_of_free_electrons_eV": 2.75, "least_unscreened_plasma_energy_over_polarisations_eV": 1.31, "polarisation_of_plasmon_and_onset": "along a", "lowest_plasmon_eV": 1.6, "interband_onset_eV": 0.53, "width_of_clear_window_above_plasmon_eV": 1.42, "reflectance_percent": {"450 nm": 24, "550 nm": 18, "633 nm": 21, "650 nm": 21}, "permittivity_at_633_nm": {"ε1": 4.6, "ε2": 3.7}, "dip_in_reflectance": {"wavelength_nm": 540, "reflectance_percent": 18}, "interband_ε2": {"0.5 eV": 1.5, "0.75 eV": 2.7, "1 eV": 3.8, "1.25 eV": 7.8, "1.5 eV": 8.2, "2 eV": 3.5, "3 eV": 2.0, "5 eV": 6.8}, "colour_CIELAB": {"L*": 52, "a*": 8, "b*": -8, "C*": 11}, "sunlight_absorbed_by_an_opaque_piece_percent": 67, "daylight_through_a_10_nm_film_percent": 74, "width_of_hyperbolic_range_eV": 1.02, "absorption_of_a_small_sphere_in_water_um2_per_um3": {"400 to 700 nm": 5.2, "700 to 1350 nm": 12}, "mean_interband_ε2_from_800_to_2500_nm": 5.0}, "structure": {"cell": {"a": 3.345, "b": 11.13, "c": 11.267}, "sites": [["La", "4c", 0, 0.1063, 0.25], ["Zn", "4c", 0, 0.8383, 0.25], ["Zr", "8f", 0, 0.3708, 0.046], ["N", "4a", 0, 0, 0], ["N", "4c", 0, 0.4363, 0.25], ["N", "8f", 0, 0.2695, 0.6111]], "relaxed_in": "r²SCAN", "starting_structure": "a calculated one from the Alexandria database"}, "ground_state": {"method": "r²SCAN", "program": "dft", "energy_above_hull_meV_per_atom": 30, "magnetic_order": "none"}, "notes_on_the_results": {"notes": ["The free electrons' plasma energy is 2.75 eV (4.3 along a, 1.5 along b and 1.3 along c). The plasmon is given for light polarised along a, where the crystal conducts best. With the transitions between bands, the lowest plasmon lies at 1.60 eV, where that polarisation's ε₁ rises through zero and ε₂, with the free electrons' part, is 1.4. By axis, the lowest plasmons are: 1.60 eV along a, none under 8 eV (a zero at 0.42 eV is too damped) along b and none under 8 eV (a zero at 0.36 eV is too damped) along c.", "Up to 8 eV, the mean ε₂ of the transitions between bands has local peaks of 9.3 at 1.4 eV, 9.8 at 4.2 eV and 9.7 at 6.7 eV. For light polarised along a, the ε₂ of the transitions between bands first reaches 1 at 0.53 eV. It stays under 1 from the plasmon up to 3.03 eV, which is a clear window of 1.42 eV.", "At 633 nm, by axis, ε is 3.1 + 0.89i along a, 3.6 + 8.1i along b and 7.1 + 2.2i along c. Depending on the polarisation, it reflects 8% along a, 33% along b and 22% along c, a contrast of 24 points by the unrounded values.", "Between 0.5 and 5 eV, a small sphere of it in water absorbs with its most prominent peak at 1.37 eV, where its cross-section for each volume is 25 μm² per μm³ and ε is −3.0 + 2.2i for the polarisation that absorbs most. The sphere's plasmon needs ε₁ near −3.5 and a small ε₂.", "From 0.41 eV to 1.43 eV the crystal is hyperbolic: ε₁ is negative for one polarisation and positive for another, and in both larger in size than ε₂. The loss matters least at 0.55 eV, where ε is −49 + 12i along a, 6.5 + 4.0i along b and 7.8 + 1.9i along c. Its lower end is set by the positive ε₁, and just beyond it ε is 2.4 + 2.8i along c. Its upper end is set by the positive ε₁, and just beyond it ε is 7.3 + 7.3i along c."]}, "run_times": {"this_property": ["r²SCAN single point with independent-particle optics (16 atoms, 324 k-points, 178 bands, k·p interpolation between the k-points): 56 s on 16 vCPUs (AMD EPYC)."]}}